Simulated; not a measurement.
{"formula": "MgHfZn11", "space_group": "C2/m", "property": "relaxed structure and formation energy", "method": {"name": "r²SCAN", "program": "dft", "known_error": "On alloys and other crystals with few anions or none in our tests, it missed measured formation enthalpies by 0.05 eV per atom and volumes by 1.5% on average. Its competing phases and elements may have used any of our builds. Put on one zero, their energies agreed within 0.13 meV per atom in nine of ten, but about one magnetic run in fifty ended in another state."}, "notes": ["A learned potential took the relaxation's first steps, and DFT finished it. No distortion of lower symmetry was looked for, except any that an order of spins or orbitals brings, so the crystal may be unstable against one.", "The values with spin–orbit coupling rest on a further run, with no atom moved. All the others leave it out.", "The hull is built from a list of measured and predicted phases of these elements, in the same method. Most of those were relaxed by a learned potential and then loosely by DFT, which in a few left the potential's cell as it was.", "In our tests the cohesive energies of 22 transition metals missed by 0.4 eV per atom on average, and a compound carries its elements' errors in proportion.", "The states at the Fermi level are averaged over about 0.1 eV.", "A label such as Zn1 counts that element's sites, in the structure's order.", "The formation energy is relative to hcp Mg, hcp Hf and hcp Zn.", "Our list of phases has no other structure of this formula, so none was compared."], "structure": {"cell": {"a": 5.257, "b": 12.021, "c": 6.683, "beta": 112.84}, "sites": [["Mg", "2a", 0, 0, 0], ["Hf", "2c", 0, 0, 0.5], ["Zn", "2b", 0, 0.5, 0], ["Zn", "4f", 0.25, 0.25, 0.5], ["Zn", "8j", 0.0992, 0.3936, 0.708], ["Zn", "8j", 0.1853, 0.1788, 0.8461]], "relaxed_in": "r²SCAN", "before_relaxation": {"source": "a calculated one from the Alexandria database", "space_group": "C2/m", "cell": {"a": 5.326, "b": 12.256, "c": 6.763, "beta": 113.05}, "sites": [["Mg", "2a", 0, 0, 0], ["Hf", "2c", 0, 0, 0.5], ["Zn", "2b", 0, 0.5, 0], ["Zn", "4f", 0.25, 0.25, 0.5], ["Zn", "8j", 0.0964, 0.3945, 0.7067], ["Zn", "8j", 0.1812, 0.1776, 0.8461]]}}, "values": {"formation_energy_eV_per_atom": -0.076, "energy_above_hull_meV_per_atom": 68, "cohesive_energy_eV_per_atom": 1.94, "band_gap_eV": 0.0, "states_at_fermi_level_per_eV_per_atom": 0.22, "unenhanced_sommerfeld_coefficient_mJ_per_K2_per_mol_of_atoms": 0.53, "density_g_per_cm3": 7.87, "volume_Å3_per_atom": 14.97, "magnetic_order": "none", "formation_energy_with_spin_orbit_eV_per_atom": -0.075, "band_gap_with_spin_orbit_eV": 0.0, "states_at_fermi_level_with_spin_orbit_per_eV_per_atom": 0.23, "dimensions_of_bonding": 3, "is_polar": false, "nearest_neighbours_Å": {"Zn–Zn": 2.51, "Mg–Zn": 2.59, "Hf–Zn": 3.03}, "neighbours": {"Mg": "10 Zn (4 at 2.59, 2 at 2.63 and 4 at 2.72 Å) and 2 Hf at 3.34 Å [icosahedron]", "Hf": "18 Zn at 3.03 to 3.35 Å and 2 Mg at 3.34 Å", "Zn1": "8 Zn (4 at 2.55 and 4 at 2.66 Å), 2 Mg at 2.63 Å and 2 Hf at 3.35 Å [icosahedron]", "Zn2": "10 Zn at 2.51 to 2.68 Å and 2 Hf at 3.28 Å [icosahedron]", "Zn3": "9 Zn at 2.51 to 2.98 Å, 1 Mg at 2.59 Å and 2 Hf at 3.18 and 3.21 Å", "Zn4": "11 Zn at 2.56 to 3.15 Å, 1 Mg at 2.72 Å and 1 Hf at 3.03 Å"}, "lowest_mixture_of_other_formulas": [{"formula": "Hf5Zn39", "space_group": "C2/m", "share_of_atoms": 0.677, "formation_energy_eV_per_atom": -0.155, "structure_is_by_analogy": true}, {"formula": "Mg2Zn11", "space_group": "Pm-3", "share_of_atoms": 0.171, "formation_energy_eV_per_atom": -0.084, "structure_is_from": "the Materials Project"}, {"formula": "MgZn2", "space_group": "P6_3/mmc", "share_of_atoms": 0.152, "formation_energy_eV_per_atom": -0.165, "structure_is_from": "the Materials Project"}], "energy_above_that_mixture_meV_per_atom": 68}, "notes_on_the_results": {"notes": ["No lower state came from starting with parallel or opposed spins."]}, "run_times": {"relaxation_and_ground_state": ["The learned potential PET-MAD, first guess at the structure, which DFT may not use (13 atoms): 9 s on 4 vCPUs (AMD EPYC).", "r²SCAN single point, 2 runs (13 atoms): 10 s (192 k-points, light settings) and 18 s (48 k-points, spin-polarised) on 4 vCPUs (AMD EPYC).", "r²SCAN single point, 8 runs: from 9 s (13 atoms, 192 k-points, spin-polarised, light settings) to 29 s (26 atoms, 96 k-points, spin-polarised, light settings) on 16 vCPUs, summing to 2.1 min.", "r²SCAN relaxation (13 atoms, 240 k-points, 5 steps): 15 s on 16 vCPUs (AMD EPYC).", "r²SCAN single point with band energies (13 atoms, 240 k-points, bands at 338 k-points): 18 s on 16 vCPUs (AMD EPYC).", "r²SCAN single point with density of states (13 atoms, 108 k-points, 864-point k-mesh for the density of states): 10 s on 16 vCPUs (AMD EPYC).", "r²SCAN+SOC single point with density of states (13 atoms, 108 k-points, 864-point k-mesh for the density of states): 49 s on 16 vCPUs (AMD EPYC).", "Together these used 61 vCPU-minutes."]}}